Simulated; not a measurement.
{"formula": "Be2B", "space_group": "Fm-3m", "property": "plasma frequency and Fermi velocity", "method": {"name": "r²SCAN", "program": "The DFT code and BoltzTraP2 26.3.1", "known_error": "In our tests on 28 metals, its plasma frequencies missed the measured ones by 13% in the median and were mostly too high, most of all in the magnets Fe and FeSn, at 1.7 and 2.6 times the measured."}, "notes": ["BoltzTraP2 interpolated the bands from 256 irreducible k-points. The sums over the Fermi surface are at 300 K, without spin–orbit coupling. The plasma frequency is Drude's, unscreened. All electrons are taken to have one mean free path λ, which isn't calculated. Correlations that make electrons heavier are left out.", "The remaining notes are on the crystal's structure and ground state.", "A real form can lie above another if it is made at high pressure or temperature. DFT can also misrank two forms, as r²SCAN puts rutile above anatase, and hcp Co above bcc."], "caution": "The crystal's structure or ground state is in some doubt; see the notes after the results.", "structure": {"cell": {"a": 4.571}, "sites": [["Be", "8c", 0.25, 0.25, 0.25], ["B", "4a", 0, 0, 0]], "relaxed_in": "r²SCAN", "starting_structure": "a measured one from the Crystallography Open Database"}, "values": {"plasma_frequency_eV": 9.19, "rms_fermi_velocity_1e5_m_per_s": 10.4, "resistivity_times_mean_free_path_1e-16_ohm_m2": 6.15}, "ground_state": {"method": "r²SCAN", "program": "dft", "energy_above_hull_meV_per_atom": 106, "magnetic_order": "none"}, "notes_on_the_results": {"notes": ["On their own k-mesh, these sums have 0.24 states per eV and atom at the Fermi level.", "The remaining notes are on the crystal's structure and ground state.", "Its volume ends 6% smaller than in the measured structure from which it began, which is beyond the usual error.", "Another structure of this formula, one from Alexandria in space group I4/mmm, lies 50 meV per atom below the crystal."]}, "run_times": {"this_property": ["r²SCAN single point with band energies, 3 runs (3 atoms, 12×12×12 k-mesh): from 5 s (bands at 104 k-points) to 6 s (bands at 320 k-points) on 4 vCPUs (AMD EPYC), summing to 16 s.", "BoltzTraP2, band interpolation and Boltzmann transport, 2 runs (3 atoms, 3 bands): 6 s (104 irreducible k-points) and 8 s (256 irreducible k-points) on 4 vCPUs (AMD EPYC).", "Together these used 2.0 vCPU-minutes."]}}